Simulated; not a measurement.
{"step": "CpH* → (Cp)* + H*", "abbreviations": {"CpH": "cyclopentadiene, C5H6", "Cp": "cyclopentadienyl, C5H5"}, "face": "δ-Ni₂Si(100)", "about": "Part of a network of reactions for the thermal atomic layer deposition of Ni2Si on itself. The slab was cut from the crystal at rev-vdW-DF2's lattice (a = 5.016, b = 3.715, c = 7.040 Å), and is 6.9 Å thick, with its lowest 44% of atoms held and Ni outermost. In rev-vdW-DF2 it had the lowest surface energy, by only 1 to 3%, of 57 endings of 9 low-index faces that aren't polar, each in its smallest cell, at chemical potentials midway between those of the film's equilibria with its two neighbouring solids. In rev-vdW-DF2's tests of this slab with Cl, CO and an adatom, a finer k-mesh than the energies' moved an energy of adsorption by up to 0.007 eV (0.5%), a wider cell (where the site was the same) by 0.009 eV (0.7%), and more held layers by 0.07 eV (5.0%), where the percentages are of those energies' mean size. The film is taken to be this form of the crystal, though it may grow in another, or be amorphous.", "method": "Plane-wave PAW DFT in our DFT code. rev-vdW-DF2 made the structures and vibrations, from starts that learned potentials proposed, and r²SCAN+rVV10, optB88-vdW and RPBE are single points on those structures. optB88-vdW is close kin to rev-vdW-DF2, so their agreement shows little, and RPBE has no dispersion, so it binds large fragments too weakly. A star marks what is adsorbed. Each fragment is alone in its cell on a clean face, where a film that grows is crowded and rough. Energies are electronic, with no zero-point energy unless they say so. The slab is Ni48Si24, with its lowest 32 atoms held, in a cell of 1.05 nm² by 22.5 Å, with a dipole correction. Its k-mesh is 2×2 shifted for structures and 3×3 for energies, which are extrapolated from a Gaussian smearing of 0.2 eV. Each energy had a search for lower electronic states. rev-vdW-DF2's also tested for a magnet, and the other methods have spin only where it found one. Wavenumbers are with the slab held still, so by the reduced mass the stretch of a bond to one of its atoms is too low, by up to about half where that atom is much the lighter. Reactants and products are each at their lowest found, and apart, from runs that aren't among those timed here. Free molecules and solids were relaxed in rev-vdW-DF2 too, in cells and meshes of their own, and each method has one cutoff for them and the slab. Atoms count as bonded within 1.22 times the sum of their covalent radii plus 0.1 Å, and hollows of different stacking aren't told apart.", "search": "The learned potential PET-MAD began 18 scans and 40 guesses with the bonds half made, and refined the lowest, which it also tried at 24 other places. Another learned potential climbed from 32 copies of the lowest tops. DFT tried 4 of the lowest paths, and a lower one may exist. Moves between sites and conformers are taken to be faster than the step. One calculator jumped between all these structures, which is the likely cause of any warning on its trajectory's energy.", "known_errors": ["Against 15 barriers of small molecules on Ru, Rh, Ir and NiAl, derived from measurements (three are those of functionals that match molecular beams, one of them RPBE), the mean absolute error was 0.41 eV (46% of the mean size) in rev-vdW-DF2, 0.50 (55%) in r²SCAN+rVV10, 0.35 (39%) in optB88-vdW and 0.16 (18%) in RPBE. On average rev-vdW-DF2 put the 7 from the gas 0.56 eV (77%) too low, the 5 splittings on the surface 0.29 eV (31%) too low and the 3 recombinations 0.28 eV (22%) too high. In rev-vdW-DF2, 29 differences between them of over 0.2 eV (0.87 on average) were 58% off, and 86% had the right sign. So rev-vdW-DF2 missed our pass mark (0.2 eV and 25%, with differences under 50% off and 85% right in sign). RPBE met it. Trends between faces are barely tested. No measured case had a halogen, a precursor or a large ligand, or was on Mo or a silicide.", "A random 162 steps were searched again on PET-MAD alone, about three times as hard and from another seed. In rev-vdW-DF2 its top was over 0.1 eV lower (about 14% of a typical barrier) in 24, and that much higher in 11. Only 10 of the lower ones were converged saddles that lead to the products, and those were at most 0.5 eV lower.", "As a test of the program alone, VASP made r²SCAN+rVV10 single points on the same structures for 1099 steps of smaller fragments without spin. Its barriers differed from our DFT code's by a mean 0.004 eV (0.6% of their mean size), and by at most 0.03."], "outcome": "The top is a saddle that was converged on DFT's forces, with a negative curvature along its mode. DFT relaxations from its two sides gave the structures before and after it. Those could stop at 0.05 eV/Å, so either may be a shelf and no true minimum.", "top_above_the_reactants_eV": {"rev-vdW-DF2": 1.05, "r²SCAN+rVV10": 1.07, "optB88-vdW": 1.16, "RPBE": 1.17, "range": "0.12 eV, 11% of their mean size (0.11 eV without RPBE)"}, "top_above_the_free_molecule_eV": {"rev-vdW-DF2": -1.1, "r²SCAN+rVV10": -1.34, "optB88-vdW": -0.91, "RPBE": 0.18, "range": "1.52 eV, 172% of their mean size (0.43 eV without RPBE)", "signs": "differ, but only by RPBE's"}, "reaction_energy_eV": {"rev-vdW-DF2": 0.37, "r²SCAN+rVV10": 0.43, "optB88-vdW": 0.43, "RPBE": 0.46, "range": "0.09 eV, 21% of their mean size (0.06 eV without RPBE)", "signs": "agree"}, "rates": {"about": "By transition-state theory, at kT/h over the highest in free energy of the top and the two sides, with no tunnelling, diffusion or count of equivalent paths. Where two fragments meet, a constant is per site, and is to be multiplied by both coverages. The adsorbate's atoms vibrate harmonically on a rigid slab, with imaginary modes and those under 50 cm⁻¹ raised to that, which understates the entropy of what is loosely bound.", "°C": [200, 300, 400], "forward": {"rev-vdW-DF2_zero_point_change_to_the_top_eV": -0.18, "rev-vdW-DF2_prefactor_over_the_top_at_300_°C_per_s": "1.1e+13", "log10_rate_constant_per_s": {"rev-vdW-DF2": [3.8, 5.5, 6.7], "r²SCAN+rVV10": [3.5, 5.3, 6.5], "optB88-vdW": [2.6, 4.5, 5.8], "RPBE": [2.4, 4.4, 5.7], "range": [1.4, 1.1, 1.0], "range_without_RPBE": [1.2, 1.0, 0.9]}}, "backward": {"rev-vdW-DF2_zero_point_change_to_the_top_eV": 0.01, "rev-vdW-DF2_prefactor_over_the_top_at_300_°C_per_s": "2.7e+12", "log10_rate_constant_per_s": {"rev-vdW-DF2": [5.1, 6.4, 7.3], "r²SCAN+rVV10": [5.4, 6.7, 7.5], "optB88-vdW": [4.6, 5.9, 6.9], "RPBE": [4.7, 6.1, 7.0], "range": [0.8, 0.8, 0.6], "range_without_RPBE": [0.8, 0.8, 0.6]}}, "from_the_gas": {"about": "Of an ideal gas that is trapped at every collision, and then either leaves or takes this step, on 15 sites a nm².", "collisions_per_site_and_s_at_10_Pa": [9900.0, 9000.0, 8300.0], "log10_chance_per_collision": {"rev-vdW-DF2": [0.0, 0.0, 0.0], "r²SCAN+rVV10": [0.0, 0.0, 0.0], "optB88-vdW": [0.0, 0.0, 0.0], "RPBE": [-5.7, -5.4, -5.2], "range": [5.7, 5.4, 5.2], "range_without_RPBE": [0.0, 0.0, 0.0]}}}, "in_rev-vdW-DF2": {"apart": {"CpH*": "C to 1 Ni (×4)", "(Cp)*": "C to 1 Ni (×5)", "H*": "H to 2 Ni"}, "along_the_path": {"before": {"eV_against_the_top_on_the_structures_mesh": -0.26, "parting_C7–H8_Å": 1.16, "bonded": "C to 1 Ni (×4); C to 2 Ni; H to 1 Ni"}, "top": {"eV_against_the_top_on_the_structures_mesh": 0.0, "parting_C7–H8_Å": 1.59, "bonded": "C to 2 Ni (×2); C to 1 Ni (×3); H to 1 Ni"}, "after": {"eV_against_the_top_on_the_structures_mesh": -0.45, "parting_C7–H8_Å": 2.59, "bonded": "C to 1 Ni (×5); H to 1 Ni and 1 Si"}}, "at_the_top": {"bonds_to_the_slab_Å": {"C1–Ni(s)": [2.3, 2.32], "C3–Ni(s)": [2.17], "C5–Ni(s)": [2.19, 2.27], "C7–Ni(s)": [2.09], "H8–Ni(s)": [1.52], "C10–Ni(s)": [2.04]}, "own_bonds_Å": {"C1–C3": 1.48, "C3–C5": 1.44, "C5–C7": 1.48, "C1–C10": 1.44, "C7–C10": 1.49}, "bader_charge_e": -0.38, "bader_charges_e": {"C1": -0.16, "C3": -0.11, "C5": -0.15, "C7": -0.09, "C10": -0.12}, "work_function_eV": {"clean": 4.95, "with_it": 4.11}, "d_band_centre_of_the_bonded_atoms_when_clean_eV": -1.48, "largest_move_of_a_slab_atom_Å": 0.64, "wavenumbers_cm-1": "899i 93 108 171 205 317 339 492 549 620 674 710 725 753 822 864 919 934 956 1022 1029 1083 1219 1230 1265 1317 1336 1848 3024 3034 3061 3084 3099", "structure_Å": "C1 0.00 0.00 1.53; H2 -0.28 0.99 1.91; C3 1.42 -0.39 1.47; H4 2.20 0.33 1.73; C5 1.52 -1.80 1.71; H6 2.39 -2.27 2.17; C7 0.15 -2.33 1.93; H8 -0.29 -3.58 1.05; H9 0.01 -3.02 2.77; C10 -0.78 -1.18 1.82; H11 -1.68 -1.15 2.46; Ni(s) -0.02 1.21 -0.44; Ni(s) -1.62 -0.66 0.04; Ni(s) 2.43 -1.20 -0.28; Ni(s) 0.80 -3.11 0.11"}}, "notes": ["No barrier was sought between the gas and its adsorbed state."], "run_times": ["a search for a fragment's poses with the learned potential PET-MAD (83 atoms): 505 s on 16 vCPUs (AMD EPYC).", "a search for a step's saddles with the learned potential PET-MAD (83 atoms): 991 s on 16 vCPUs (AMD EPYC).", "rev-vdW-DF2 search for a saddle and its ends in our DFT code, with the learned potential PET-MAD choosing the steps, 2 runs (83 atoms): 642 to 824 s each on 16 vCPUs (AMD EPYC).", "rev-vdW-DF2 relaxation of a slab in our DFT code (72 atoms): 23 s on 16 vCPUs (AMD EPYC).", "rev-vdW-DF2 single point on a slab in our DFT code, with a search for lower electronic states, 3 runs (72 to 83 atoms): 21 to 314 s each on 16 vCPUs (AMD EPYC).", "r²SCAN+rVV10 single point on a slab in our DFT code, with a search for lower electronic states, 2 runs (72 to 83 atoms): 89 to 121 s each on 16 vCPUs (AMD EPYC).", "optB88-vdW single point on a slab in our DFT code, with a search for lower electronic states, 2 runs (72 to 83 atoms): 32 to 41 s each on 16 vCPUs (AMD EPYC).", "RPBE single point on a slab in our DFT code, with a search for lower electronic states, 2 runs (72 to 83 atoms): 26 to 42 s each on 16 vCPUs (AMD EPYC).", "searches for saddles and their ends with a learned potential, and not DFT (83 atoms): 24 s on one shared H100.", "rev-vdW-DF2 force constants of an adsorbate by finite differences in our DFT code, 2 runs (83 atoms): 317 to 395 s each on 16 vCPUs (AMD EPYC)."]}